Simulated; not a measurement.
{"formula": "Na2CdGe2S6", "space_group": "Cc", "property": "an insulator's gap by self-consistent GW, the same whatever the starting functional", "method": {"name": "QSGW, starting from the crystal as relaxed in r²SCAN", "program": "VASP 6.6.1; our DFT code", "as_run": ["QSGW, by VASP on top of our DFT code's G₀W₀, on the structure that r²SCAN relaxed in our DFT code, without spin–orbit coupling or phonons. Starting from HSE06, the levels and orbitals are iterated in both G and the screening."], "by_quantity": ["band gap, least direct gap: QSGW"], "in_general": "Quasiparticle self-consistent GW iterates the levels and orbitals until they reproduce themselves, so it doesn't depend on the starting functional. Its screening lacks the attraction between electrons and holes and is too weak, so its gaps were 0.55 eV wider than measured ones on average over 154 crystals (Großmann and colleagues, 2025). Spin–orbit coupling and phonons, which both narrow gaps, are left out. Our DFT code calculates the first step and VASP the further cycles. Our own scripts extrapolate the first step in plane waves and k-points, add the cycles' change, corrected for their coarse mesh, and interpolate onto denser bands."}, "notes": ["QSGW, by VASP on top of our DFT code's G₀W₀, on the structure that r²SCAN relaxed in our DFT code, without spin–orbit coupling or phonons. Starting from HSE06, the levels and orbitals are iterated in both G and the screening."], "structure": {"cell": {"a": 7.338, "b": 12.692, "c": 11.657, "beta": 98.74}, "sites": [["Na", "4a", 0, 0.0091, 0], ["Na", "4a", 0.109, 0.3001, 0.6366], ["Cd", "4a", 0.1693, 0.2503, 0.2895], ["Ge", "4a", 0.0419, 0.6385, 0.512], ["Ge", "4a", 0.3565, 0.0234, 0.7637], ["S", "4a", 0.0962, 0.0553, 0.2746], ["S", "4a", 0.1125, 0.4327, 0.8468], ["S", "4a", 0.304, 0.3417, 0.1265], ["S", "4a", 0.3497, 0.1864, 0.8159], ["S", "4a", 0.3707, 0.2804, 0.485], ["S", "4a", 0.3908, -0.0012, 0.575]], "relaxed_in": "r²SCAN", "starting_structure": "a measured one from the Crystallography Open Database"}, "values": {"band_gap_by_QSGW_in_eV": 4.67, "least_direct_gap_by_QSGW_in_eV": 4.67}, "notes_on_the_results": {"notes": ["Band gap by QSGW: 4.67 eV, direct, at Γ.", "Between the two edge states HSE06 gives a gap of 3.43 eV, one step of GW from it gives 4.28 and QSGW gives 4.67."], "on_the_method": {"caveats": ["The numerical error is about ±0.11 eV, its largest part from the cycles' k-mesh."], "uncertainty_of_the_calculation": {"band gap": "0.11 eV"}}}, "run_times": {"this_calculation": ["Our DFT code, G₀W₀@HSE06 quasiparticle energies with their ground state (22 atoms, 4 k-points, 1,320 bands, 100 eV screening cutoff): 69 s on 16 vCPUs (Intel Xeon).", "Our DFT code, G₀W₀@HSE06 quasiparticle energies with their ground state (22 atoms, 12 k-points, 1,320 bands, 100 eV screening cutoff): 79 s on 60 vCPUs (AMD EPYC).", "Our DFT code, G₀W₀@r²SCAN quasiparticle energies with their ground state, 2 runs (22 atoms, 1 k-point): 49 s (1,320 bands, 100 eV screening cutoff) and 1.9 min (1,413 bands, 105 eV screening cutoff) on 4 vCPUs (Intel Xeon).", "Our DFT code, G₀W₀@r²SCAN quasiparticle energies with their ground state (22 atoms, 1 k-point, 2,684 bands, 165 eV screening cutoff): 31 s on 16 vCPUs (AMD EPYC).", "Our DFT code, G₀W₀@r²SCAN quasiparticle energies with their ground state (22 atoms, 1 k-point, 5,210 bands, 260 eV screening cutoff): 1.8 min on 60 vCPUs (AMD EPYC).", "Our DFT code, r²SCAN single point with band energies, 2 runs (22 atoms, 18 k-points): 14 s (bands at 1 k-point) and 20 s (bands at 3 k-points) on 4 vCPUs (Intel Xeon)."]}}